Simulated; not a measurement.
{"formula": "SrNiO3", "space_group": "P6_3/mmc", "property": "effective masses", "method": {"name": "r²SCAN+U without spin–orbit coupling or phonons, as the bare bands' conductivity masses, averaged over each edge's carriers at 300 K", "program": "The DFT code and BoltzTraP2 26.3.1", "known_error": "We have no test on the edges of a gap that may lie between d levels, whose masses depend strongly on the functional and the U."}, "notes": ["A carrier's mass is the harmonic mean over directions.", "The distance to the next band is the least at one k-point, among the states within 0.1 eV of the edge.", "Coordinates of k are in the reciprocal axes of the conventional cell.", "The remaining notes are on the crystal's structure and ground state.", "In a compound of low-spin Fe, Co or Ni without moments, the gap in r²SCAN+U can be too wide as well as too narrow."], "caution": "Some of these results are doubtful; see the notes after them.", "values": {"electron_mass_mₑ": 1.7, "electron_masses_by_direction_mₑ": {"in the ab plane": 2.0, "along c": 1.3}, "electron_density_of_states_mass_mₑ": 5.3, "effective_density_of_conduction_states_at_300_K_per_cm3": 3e+20, "conduction_bottom_at": "near k = (0.5, 0, 0.39)", "distance_to_the_next_conduction_band_eV": 0.0, "hole_mass_mₑ": 2.0, "hole_masses_by_direction_mₑ": {"in the ab plane": 1.7, "along c": 2.8}, "hole_density_of_states_mass_mₑ": 1.9, "effective_density_of_valence_states_at_300_K_per_cm3": 6.8e+19, "valence_top_at": "Γ", "distance_to_the_next_valence_band_eV": 0.26}, "structure": {"cell": {"a": 5.379, "c": 4.734}, "sites": [["Sr", "2c", "1/3", "2/3", 0.25], ["Ni", "2a", 0, 0, 0], ["O", "6h", 0.8459, 0.6918, 0.25]], "relaxed_in": "r²SCAN+U (U = 2.4 eV on Ni)", "starting_structure": "a calculated one from the Materials Cloud three-dimensional crystals database, as copied in the data set Massive Atomic Diversity"}, "ground_state": {"method": "r²SCAN+U", "program": "dft", "energy_above_hull_meV_per_atom": 17, "magnetic_order": "none"}, "notes_on_the_results": {"notes": ["The gap of these bands, 1.75 eV, is well under HSE06's with spin–orbit coupling, 3.02, but HSE06 can overstate the gaps of such compounds, so either may be the nearer.", "The remaining notes are on the crystal's structure and ground state.", "The crystal lies 17 meV per atom above another structure of this formula, one from our own calculations in space group Pnma."]}, "run_times": {"this_property": ["r²SCAN+U single point with band energies, 5 runs (10 atoms, 392 k-points): from 9 s (bands at 1 k-point) to 22 s (bands at 165 k-points) on 4 vCPUs (AMD EPYC), summing to 81 s.", "r²SCAN+U single point with band energies, 2 runs (10 atoms, 392 k-points, bands at 320 k-points): 7 s each on 16 vCPUs (AMD EPYC).", "BoltzTraP2, band interpolation and Boltzmann transport (10 atoms, 10 bands, 434 irreducible k-points): 40 s on 4 vCPUs (AMD EPYC).", "Together these used 12 vCPU-minutes."]}}